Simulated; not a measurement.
{"formula": "Li2AuSn2", "space_group": "I4_1/amd", "property": "surface energy and work function", "of": {"face": "(1 0 3)", "termination": "Li, with Li at 0.21 Å and AuSn2 at 1.05 Å beneath it as cut"}, "method": {"name": "r²SCAN on a slab", "program": "dft", "known_error": "In our r²SCAN tests, work functions were 0.2 eV too low on average and up to 0.7 (37 faces of 16 crystals), and five elements' mean surface energies within 21% of measurement; compounds' are untested."}, "notes": ["The surface stress is rough: in our test on one face of a metal, it went from 0.8 to 1.9 N/m with the mesh and the thickness.", "The slab is bare and stoichiometric. A learned potential (PET-OMat) chose its cut and starting positions, from which r²SCAN relaxed it. A reconstruction may have been missed, and no other thickness was tried.", "The values leave out spin–orbit coupling."], "structure": {"origin_choice": 2, "cell": {"a": 4.582, "c": 19.755}, "sites": [["Li", "8e", 0, 0.25, 0.0511], ["Au", "4a", 0, 0.75, 0.125], ["Sn", "8e", 0, 0.25, 0.202]], "relaxed_in": "r²SCAN", "starting_structure": "a calculated one from the Materials Project", "slab": {"atoms": 30, "thickness_A": 11.3, "surface_cell": {"a": 4.58, "b": 12.25, "gamma": 100.8}}}, "values": {"surface_energy_J_per_m2": 0.66, "work_function_eV": 3.75, "tensile_surface_stress_averaged_over_directions_N_per_m": 0.1, "outer_atoms_move_out_from_slab_middle_A": {"Li": -0.32}}, "ground_state": {"method": "r²SCAN", "program": "dft", "energy_above_hull_meV_per_atom": 0, "magnetic_order": "none"}, "notes_on_the_results": {"notes": ["The cut breaks 21.8 Li–Sn (2.98 to 3.24 Å), 5.4 Li–Li (3.05 Å), 3.6 Au–Sn (2.75 Å), 3.6 Li–Au (2.72 Å) and 1.8 Sn–Sn (2.97 Å) bonds per nm², for the two new faces together."]}, "run_times": {"this_property": ["The learned potential PET-OMat, first guess at the structure, which DFT may not use (10 atoms): 8 s on 4 vCPUs (AMD EPYC).", "The learned potential PET-OMat, screening and relaxations of candidate slabs, 3 runs (at most 112 atoms): from 48 s (1 face) to 5.2 min (13 faces) on 16 vCPUs (AMD EPYC), summing to 7.0 min.", "r²SCAN relaxation in a fixed cell, 4 runs (cell with vacuum): from 41 s (40 atoms, 36 k-points, 5 steps) to 71 s (30 atoms, 32 k-points, 8 steps) on 16 vCPUs (AMD EPYC), summing to 3.7 min.", "r²SCAN single point, 7 runs: from 29 s (10 atoms, 1,080 k-points) to 69 s (30 atoms, 72 k-points, cell with vacuum) on 16 vCPUs (AMD EPYC), summing to 5.4 min.", "Together these used 4.3 vCPU-hours.", "These runs were for 4 cuts of its faces together."]}}